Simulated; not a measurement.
{"property": "migration barrier of a dopant or an impurity", "host": "SiC", "host_structure": "3C", "guest": "He", "defect": "interstitial He", "charge": 0, "unpaired_electrons": 0, "choice_of_charge": "Only this charge was tried. It needn't be the stable one at a given Fermi level.", "definition": "The highest point of the lowest path that was found on which the guest can travel without end in at least one direction, counted from the defect's lowest form (a form is a relaxed local minimum), at a fixed charge and spin. As for diffusion in equilibrium, the path needn't pass through that form, though a guest that starts there has to get out of it first. The guest may take a host atom's site while that atom stays beside it (within 3.3 Å for the lowest form, unless the path has a lower one, and about 4.7 Å on the way, or 0.3 Å more in the larger cell). It leaves out the energy to form the defect, and any trapping at others.", "method": "Plane-wave PAW DFT in our DFT code, on the host's r²SCAN lattice, with the supercell fixed and all atoms free. Forms were relaxed from many starts and joined by climbing-image elastic bands, in r²SCAN at 420 eV, in 128 sites with one mean-value k-point. The search then went on from its low forms and hops in 250 sites with one mean-value k-point. In all it took 45 relaxations and 16 bands in r²SCAN. r²SCAN's barrier is from single points on the deciding structures, at 520 eV with 2×2×2 k-points. HSE06's adds to each of those the change from r²SCAN to HSE06 in the 128-site cell, where both relaxed the forms and the bands. HSE06 had no search of its own. The barrier has no spin polarisation. Single points at 420 eV, with the searches' k-points, then tested the lowest form and the highest saddle against r²SCAN's triplet and, if that lay under 2.5 eV above, against a start with opposite spins. Warnings about magnetism can come from those. There is no zero-point, thermal, spin–orbit or added dispersion term.", "known_errors": "Against measured barriers of interstitials, r²SCAN missed 13 in covalent semiconductors, mostly silicon, by 0.11 eV on average (at worst 0.75 too low); 5 of H, Li and He in TiO₂, SnO₂ and In₂O₃ by 0.42 eV on average (at worst 1.15 too low); and 10 loosely measured ones, most in nitrides, by 0.43 eV on average (at worst 1.15 too low). HSE06 did about as well. None was of a halogen or in HfO₂, ZrO₂ or Al₂O₃, and a measured barrier can include trapping or be along a harder direction. The search can miss a lower form or path. A second one, with other random starts and twice the effort, moved 3 of 97 barriers by over 0.1 eV. VASP, on the same structures, came within 0.02 eV of 18 r²SCAN barriers of closed-shell defects in hosts with a gap, on average, and 0.11 at worst.", "migration_barrier_eV": {"r2SCAN": 1.57, "HSE06": 1.57}, "r2SCAN_barrier_is_for_travel": "in all three dimensions", "directions": {"about": "These are r²SCAN's as relaxed, and those by extent count from form A. Directions and planes are in the conventional cell, and stand for their equivalents, which together may span more dimensions than one path does. All but the lowest had a lighter search, and so are upper bounds.", "r2SCAN_barriers_by_extent_of_travel_eV": {"in all three dimensions": 1.58}}, "path": {"about": "Structures and energies here are r²SCAN's as relaxed, before the final single points, and energies count from form A. A letter stands for all of a form's copies by symmetry, and a hop may be taken either way. Up to five of the lowest forms are listed, with those on the path. Other atoms than those named may lie well off their sites.", "forms": {"A": {"r2SCAN_energy_eV": 0.0, "is": "He between the sites. Nearest to the guest are 4 Si at 1.94 to 1.95 Å and 6 C at 2.19 to 2.20 Å."}, "B": {"r2SCAN_energy_eV": 0.52, "is": "He between the sites. Nearest to the guest are 4 C at 1.93 to 1.94 Å and 6 Si at 2.21 Å."}}, "hops": [{"hop": 1, "between": ["A", "B"], "largest_moves": "He by 1.9 Å", "r2SCAN_energies_along_it_eV": [0.0, 0.73, 1.58, 1.04, 0.52], "is_the_highest": true}], "a_sequence_of_hops_that_repeats": [1, 1], "at_the_highest_saddle": "Nearest to the guest are 3 C at 1.88 Å and 3 Si at 1.91 Å."}, "r2SCAN_as_relaxed_by_sites_in_the_supercell_eV": {"128": 1.54, "250": 1.58, "128, for the larger cell's form and saddle": 1.54}, "structures": {"about": "The cells are the host's r²SCAN ones. The atoms are those within 4.5 Å of the guest, in Å from it, as r²SCAN relaxed them. The saddle needn't lie beside the lowest form.", "space_group": "F-43m (216)", "conventional_cell_ang": [[4.356, 0.0, 0.0], [0.0, 4.356, 0.0], [0.0, 0.0, 4.356]], "supercell_ang": [[0.0, 10.891, 10.891], [10.891, 0.0, 10.891], [10.891, 10.891, 0.0]], "lowest_form": ["He 0.00 0.00 0.00", "Si 1.12 1.12 1.12", "Si -1.12 1.12 -1.12", "Si -1.12 -1.13 1.12", "Si 1.12 -1.13 -1.12", "C 0.00 2.19 0.00", "C 0.00 0.00 2.19", "C 2.20 0.00 0.00", "C -2.20 0.00 0.00", "C 0.00 0.00 -2.20", "C 0.00 -2.20 0.00", "Si -1.09 3.27 1.09", "Si 1.09 3.27 -1.09", "Si -1.09 1.09 3.27", "Si -3.27 1.09 1.09", "Si 1.09 -1.09 3.27", "Si 3.27 1.09 -1.09", "Si 1.09 1.09 -3.27", "Si 3.27 -1.09 1.09", "Si -3.27 -1.09 -1.09", "Si 1.09 -3.27 1.09", "Si -1.09 -1.09 -3.27", "Si -1.09 -3.28 -1.09", "C -2.18 2.18 2.18", "C 2.18 2.17 -2.18", "C 2.18 -2.18 2.18", "C -2.18 -2.18 -2.18", "C 2.20 2.19 2.19", "C -2.20 2.19 -2.20", "C -2.20 -2.20 2.19", "C 2.19 -2.20 -2.20"], "highest_saddle": ["He 0.00 0.00 0.00", "C -1.64 0.66 0.66", "C 0.66 -1.64 0.66", "C 0.66 0.66 -1.64", "Si -0.51 -0.51 1.77", "Si -0.51 1.77 -0.51", "Si 1.77 -0.51 -0.51", "C -1.53 -1.54 -1.54", "Si -2.66 -0.45 -0.45", "Si -0.45 -2.66 -0.45", "Si -0.45 -0.45 -2.66", "C 0.61 0.61 2.80", "C 0.61 2.80 0.61", "C 2.80 0.61 0.61", "Si 1.70 1.69 1.69", "C -1.58 -1.58 2.83", "C -1.58 2.83 -1.58", "C 2.83 -1.58 -1.58", "Si -2.69 1.73 1.73", "Si 1.73 -2.69 1.73", "Si 1.73 1.73 -2.69", "C -3.74 -1.56 0.63", "C -3.74 0.63 -1.56", "C -1.56 -3.74 0.63", "C -1.56 0.63 -3.74", "C 0.63 -1.56 -3.74", "C 0.63 -3.74 -1.56", "Si -2.66 -2.66 1.71", "Si -2.66 1.71 -2.66", "Si 1.71 -2.66 -2.66", "C -1.57 2.80 2.80", "C 2.80 -1.57 2.80", "C 2.80 2.80 -1.57", "Si -0.48 1.71 3.88", "Si -0.48 3.88 1.71", "Si 1.71 -0.48 3.88", "Si 1.71 3.88 -0.48", "Si 3.89 -0.48 1.71", "Si 3.89 1.71 -0.48"]}, "warnings_in_any_run_including_those_set_aside": {"cutoff_below_recommended": "The cutoff of 420 eV is below the recommended 700 eV.", "neb_end_point": "The last end point has a residual force of 0.1 eV/Å, so the barrier from this end point is underestimated.", "lost_moment": "An atom or the cell lost its initial magnetic moment."}, "run_times": ["a first look at one charge, with several r²SCAN relaxations side by side, in our DFT code (129 atoms): 120 s on 16 vCPUs (AMD EPYC).", "a stretch of the search, which is many r²SCAN relaxations and elastic bands, in our DFT code, 2 runs (129 to 251 atoms): 571 to 1,562 s each on 16 vCPUs (AMD EPYC).", "r²SCAN single point, in our DFT code, 2 runs (129 atoms): 19 s each on 16 vCPUs (AMD EPYC).", "r²SCAN single point, at the higher cutoff and on the finer mesh, in our DFT code, 2 runs (251 atoms): 104 to 115 s each on 16 vCPUs (AMD EPYC).", "relaxations in r²SCAN and then in HSE06, in our DFT code (129 atoms): 143 s on 16 vCPUs (AMD EPYC).", "elastic bands in r²SCAN and then in HSE06, with their ends' relaxations, in our DFT code (129 atoms): 396 s on 16 vCPUs (AMD EPYC).", "HSE06 single point, in our DFT code (129 atoms): 168 s on 16 vCPUs (AMD EPYC).", "r²SCAN single points that test a closed shell against spin-polarised states, in our DFT code (251 atoms): 218 s on 16 vCPUs (AMD EPYC).", "r²SCAN and HSE06 single points that test a closed shell against spin-polarised states, in our DFT code, 2 runs (129 atoms): 836 to 903 s each on 16 vCPUs (AMD EPYC)."]}